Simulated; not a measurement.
{"step": "HF* → F* + H*", "covered_by": "F*, 9 in the cell, or 5.7 a nm²", "face": "IrSi(011)", "about": "Part of a network of reactions for the thermal atomic layer deposition of IrSi on itself. The slab was cut from the crystal at rev-vdW-DF2's lattice (a = 5.556, b = 3.295, c = 6.265 Å), and is 7.4 Å thick, with its lowest 50% of atoms held and Si outermost. In rev-vdW-DF2 it had the lowest surface energy, by only 1 to 3%, of 38 endings of 9 low-index faces that aren't polar, each in its smallest cell, at chemical potentials midway between those of the film's equilibria with its two neighbouring solids. In rev-vdW-DF2's tests of this slab with Cl, CO and an adatom, a finer k-mesh than the energies' moved an energy of adsorption by up to 0.03 eV (1.6%), and more held layers by 0.07 eV (4.1%), where the percentages are of those energies' mean size.", "method": "Plane-wave PAW DFT in our DFT code. rev-vdW-DF2 made the structures and vibrations, from starts that learned potentials proposed, and r²SCAN+rVV10, optB88-vdW and RPBE are single points on those structures. optB88-vdW is close kin to rev-vdW-DF2, so their agreement shows little. RPBE has no dispersion, so it binds large fragments too weakly, to the slab and to each other. A star marks what is adsorbed. Energies are electronic, with no zero-point energy unless they say so. PET-MAD ran with D3 dispersion. The slab is Ir48Si48, with its lowest 48 atoms held, in a cell of 1.57 nm² by 22.5 Å, with a dipole correction. Its k-mesh is 2×2 shifted for structures and 2×2 shifted for energies, which are extrapolated from a Gaussian smearing of 0.2 eV. Each energy had a search for lower electronic states. rev-vdW-DF2's also tested for a magnet, and the other methods have spin only where it found one. In a bond or a structure the slab's atoms are marked (s) and the layer's (l), and z is from the slab's highest atom under the layer alone. Atoms count as bonded within 1.22 times the sum of their covalent radii plus 0.1 Å, and hollows of different stacking aren't told apart. Wavenumbers are with the slab held still, so by the reduced mass the stretch of a bond to one of its atoms is too low, by up to about half where that atom is much the lighter. The layer is held still too, so the stretch of a heavy atom's bond to one of its light atoms can be several times too low. The layer's copies are spectators, and whatever the equation names is added to them. Every structure has that same count, which stay whole on the slab but are arranged anew, and its energy is taken against the layer alone, as its own search arranged it, which needn't be the lowest way. What is added can squeeze the spectators into the rest of a small cell, which can cost more than on a wide face at this coverage. Only a metal atom that is added, bare or in a complex, may bond to spectators, and not if one of its ligands is their like. Any other bond to one counts as another species, and so as another step. Whether such a layer would form, or last at a process's temperature, isn't tested here. Each reactant and product is at its lowest found, in a cell of its own with the whole layer.", "the_layer_alone_in_rev-vdW-DF2": {"copies_by_their_bonds": {"F to 1 Si": 9}, "it_rebuilds_the_face": "It moves atoms of the slab by up to about 1.0 Å."}, "search": "The learned potential PET-MAD began 18 scans and 40 guesses with the bonds half made, tried tops in 112 further arrangements of the spectators, and refined the lowest.", "known_errors": ["Against 15 barriers of small molecules on Ru, Rh, Ir and NiAl, derived from measurements (three are those of functionals that match molecular beams, one of them RPBE), the mean absolute error was 0.41 eV (46% of the mean size) in rev-vdW-DF2, 0.50 (55%) in r²SCAN+rVV10, 0.35 (39%) in optB88-vdW and 0.16 (18%) in RPBE. On average rev-vdW-DF2 put the 7 from the gas 0.56 eV (77%) too low, the 5 splittings on the surface 0.29 eV (31%) too low and the 3 recombinations 0.28 eV (22%) too high. In rev-vdW-DF2, 29 differences between them of over 0.2 eV (0.87 on average) were 58% off, and 86% had the right sign. So rev-vdW-DF2 missed our pass mark (0.2 eV and 25%, with differences under 50% off and 85% right in sign). RPBE met it. Trends between faces are barely tested. No measured case had a halogen, a precursor or a large ligand, or was on Mo or a silicide.", "That check is of clean faces. Among spectators only two values were checked, water's binding among O on Ru and CO's barrier to burning among O on Rh (with 0.44 of a layer, against the measured 0.5), and the mean absolute error was 0.18 eV (20% of the mean size) in rev-vdW-DF2, 0.33 (37%) in r²SCAN+rVV10, 0.18 (21%) in optB88-vdW and 0.27 (30%) in RPBE. These are too few for a pass.", "A lower arrangement may exist. A fragment that is no step's reactant has seldom had such a start.", "Of 161 random states and tops on covered faces, a search twice as long from another seed found one lower by over 0.1 eV for 29 (18%), by 1.12 eV at most, and only a higher one for 25. It found one for 1 of the 2 that had none.", "In 14 random cases with no spin in the narrower cells, VASP's r²SCAN+rVV10 gave the saddles' heights over their two ends within 0.008 eV of this program's on average (1.0% of their mean size), and 0.04 eV at worst."], "outcome": "Its barrier is unknown, which doesn't show that the step is slow. At the top that was found, a spectator had reacted or been pushed off, or an atom of the slab had left its site. That may mean that the layer leaves it no room or reacts with it, or only that the search failed.", "notes": ["HF* has no energy on this layer, as no calculation of it there had given one."], "doubts": ["Some of these results are doubtful; see the notes after them."], "notes_on_the_results": {"doubts": ["F*, with the layer, moves an atom of the slab by about 1.78 Å, so it doesn't simply lie on the face as that was cut.", "In rev-vdW-DF2 3 of 4 starts of F* didn't stay as they were. The lowest of those moved an atom of the surface by 2.0 Å, 0.08 eV below the given state, which may be short-lived.", "H*, with the layer, moves an atom of the slab by about 1.06 Å, so it doesn't simply lie on the face as that was cut.", "In rev-vdW-DF2 2 of 3 starts of H* didn't stay as they were. The lowest of those moved an atom of the surface by 1.8 Å, 0.17 eV below the given state, which may be short-lived."]}, "run_times": ["a search for a fragment's layers with the learned potential PET-MAD (120 atoms): 2,787 s on 16 vCPUs (AMD EPYC).", "anneals by molecular dynamics, and relaxations with a learned potential, and not DFT (105 atoms): 103 s on one shared H100.", "relaxations with a learned potential, and not DFT (105 atoms): 2 s on one shared H100.", "rev-vdW-DF2 relaxation of a slab in our DFT code, 4 runs (105 atoms): 130 to 225 s each on 16 vCPUs (AMD EPYC).", "rev-vdW-DF2 single point on a slab in our DFT code, with a search for lower electronic states, 3 runs (105 to 107 atoms): 42 to 505 s each on 16 vCPUs (AMD EPYC, Intel Xeon).", "a search for a fragment's poses with the learned potential PET-MAD (98 atoms): 310 s on 16 vCPUs (Intel Xeon).", "a search for a step's saddles with the learned potential PET-MAD, 2 runs (98 to 107 atoms): 707 to 3,454 s each on 16 vCPUs (AMD EPYC, Intel Xeon).", "a search for a fragment's poses among spectators with the learned potential PET-MAD (107 atoms): 658 s on 16 vCPUs (AMD EPYC).", "rev-vdW-DF2 search for a saddle and its ends in our DFT code, with the learned potential PET-MAD choosing the steps (107 atoms): 3,179 s on 16 vCPUs (Intel Xeon).", "r²SCAN+rVV10 single point on a slab in our DFT code, with a search for lower electronic states, 2 runs (105 to 107 atoms): 218 to 220 s each on 16 vCPUs (AMD EPYC, Intel Xeon).", "optB88-vdW single point on a slab in our DFT code, with a search for lower electronic states, 2 runs (105 to 107 atoms): 36 to 52 s each on 16 vCPUs (AMD EPYC, Intel Xeon).", "RPBE single point on a slab in our DFT code, with a search for lower electronic states, 2 runs (105 to 107 atoms): 39 to 136 s each on 16 vCPUs (AMD EPYC, Intel Xeon).", "rev-vdW-DF2 force constants of an adsorbate by finite differences in our DFT code (107 atoms): 388 s on 16 vCPUs (Intel Xeon)."]}